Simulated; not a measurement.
{"formula": "TaB", "space_group": "Cmcm", "property": "core-level binding energy in X-ray photoemission", "of": {"line": "B 1s"}, "method": {"name": "HSE06 without the valence electrons' spin–orbit coupling, with a core electron lifted to the Fermi level on one atom in a supercell of 48 atoms, and the valence electrons relaxed (ΔSCF)", "program": "dft", "known_error": "In our tests without moments, this calculation in HSE06 missed 25 measured lines of B to Ti by 0.45 eV on average, mostly on the low side."}, "notes": ["The energies are the calculation's own, with no measured line to set their scale. In the supercell, the DFT code's search for a lower state of the electrons was off. Satellites, vibrations and surfaces are left out."], "structure": {"cell": {"a": 3.279, "b": 8.683, "c": 3.155}, "sites": [["Ta", "4c", 0, 0.1455, 0.25], ["B", "4c", 0, 0.44, 0.25]], "relaxed_in": "r²SCAN", "starting_structure": "a measured one from the Crystallography Open Database"}, "values": {"binding_energy_from_the_fermi_level_eV": 188.22, "counted_from": "the Fermi level"}, "ground_state": {"method": "r²SCAN", "program": "dft", "energy_above_hull_meV_per_atom": 0, "magnetic_order": "none"}, "notes_on_the_results": {"notes": ["The same calculation in plain r²SCAN gives 188.48 eV. Part of that difference is the core's own, and alike in all of the element's crystals."]}, "run_times": {"this_property": ["HSE06 single point (4 atoms, 576 k-points): 1.8 min on 16 vCPUs (AMD EPYC).", "HSE06 ΔSCF core-level binding energy from a ground state and a spin-polarised core-hole run (48 atoms, 48 k-points): 14 min on 32 vCPUs (AMD EPYC).", "r²SCAN single point (4 atoms, 576 k-points): 4 s on 4 vCPUs (AMD EPYC).", "r²SCAN ΔSCF core-level binding energy from a ground state and a spin-polarised core-hole run (48 atoms, 48 k-points): 68 s on 16 vCPUs (AMD EPYC).", "Together these used 8.4 vCPU-hours."]}}